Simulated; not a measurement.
{"formula": "C10H12N8O4", "space_group": "C2/c", "property": "relaxed structure and formation energy", "method": {"name": "r²SCAN+rVV10", "program": "dft", "known_error": "On molecular and organic crystals with hydrogen in our tests, none with a Hubbard U, it put 14 formation energies 0.1 eV per atom below their measured enthalpies, and made volumes 5% too small, on average. Its competing phases and elements may have used any of our builds. Put on one zero, their energies agreed within 0.13 meV per atom in nine of ten, but about one magnetic run in fifty ended in another state."}, "notes": ["A learned potential took the relaxation's first steps, and DFT finished it. No distortion of lower symmetry was looked for, except any that an order of spins or orbitals brings, so the crystal may be unstable against one.", "The hull is built from a list of measured and predicted phases of these elements, in the same method. Most of those were relaxed by a learned potential and then loosely by DFT, which in a few left the potential's cell as it was.", "The formation energy leaves out zero-point energy, which matters with so much hydrogen, and in our tests those of compounds rich in N–H bonds lay 0.06 to 0.19 eV per atom below their measured enthalpies.", "The cohesive energy is relative to free atoms, and not to free molecules.", "An organic compound can lie far above the hull and still keep, since its bonds change only over high barriers.", "The groups are judged by their atoms' distances, and leave out bonds to metals.", "A label such as C1 counts that element's sites, in the structure's order.", "The formation energy is relative to graphite, H₂ molecules, O₂ molecules and N₂ molecules.", "Our list of phases has no other structure of this formula, so none was compared.", "In a crystal of molecules, the gap in r²SCAN+rVV10 was typically 35 to 45% narrower than by G₀W₀ in our tests."], "structure": {"cell": {"a": 19.401, "b": 3.531, "c": 20.272, "beta": 113.25}, "sites": [["C", "8f", 0.1115, 0.01, 0.3948], ["C", "8f", 0.1134, 0.4101, 0.6802], ["C", "8f", 0.18, 0.1188, 0.9466], ["C", "8f", 0.1943, 0.0565, 0.0202], ["C", "8f", 0.2316, 0.3005, 0.9229], ["H", "8f", 0.0227, 0.369, 0.1002], ["H", "8f", 0.0412, 0.3538, 0.2178], ["H", "8f", 0.089, 0.4114, 0.5733], ["H", "8f", 0.1247, 0.4591, 0.7834], ["H", "8f", 0.1954, 0.1375, 0.6584], ["H", "8f", 0.207, 0.1497, 0.7482], ["O", "8f", 0.151, 0.1123, 0.5413], ["O", "8f", 0.2206, 0.3522, 0.859], ["N", "8f", 0.0549, 0.1167, 0.3522], ["N", "8f", 0.0702, 0.481, 0.6117], ["N", "8f", 0.0906, 0.492, 0.2314], ["N", "8f", 0.1802, 0.2452, 0.6974]], "relaxed_in": "r²SCAN+rVV10", "before_relaxation": {"source": "a measured one from the Crystallography Open Database", "space_group": "C2/c", "cell": {"a": 19.487, "b": 3.661, "c": 20.245, "beta": 112.89}, "sites": [["C", "8f", 0.1121, 0.0148, 0.3957], ["C", "8f", 0.1125, 0.3997, 0.6799], ["C", "8f", 0.181, 0.1179, 0.9472], ["C", "8f", 0.1959, 0.0641, 0.0215], ["C", "8f", 0.2321, 0.2966, 0.9233], ["H", "8f", 0.026, 0.414, 0.1016], ["H", "8f", 0.0455, 0.367, 0.2154], ["H", "8f", 0.0886, 0.397, 0.5757], ["H", "8f", 0.1219, 0.463, 0.778], ["H", "8f", 0.1912, 0.14, 0.6606], ["H", "8f", 0.2039, 0.161, 0.7463], ["O", "8f", 0.1521, 0.0991, 0.5426], ["O", "8f", 0.2201, 0.3452, 0.8586], ["N", "8f", 0.0568, 0.1227, 0.3546], ["N", "8f", 0.0705, 0.4652, 0.6114], ["N", "8f", 0.0894, 0.4977, 0.2305], ["N", "8f", 0.1784, 0.2347, 0.6977]]}}, "values": {"formation_energy_eV_per_atom": -0.33, "energy_above_hull_meV_per_atom": 148, "cohesive_energy_eV_per_atom": 4.89, "band_gap_eV": 2.16, "gap_is_direct": false, "least_direct_gap_eV": 2.17, "density_g_per_cm3": 1.6, "volume_Å3_per_atom": 9.38, "magnetic_order": "none", "covalent_groups_of_non_metals_per_formula_unit": {"C8N2O4": 1, "CH6N3": 2}, "dimensions_of_bonding": 0, "is_polar": false, "nearest_neighbours_Å": {"H–N": 1.01, "C–N": 1.16, "C–O": 1.24, "C–C": 1.41}, "neighbours": {"C1": "1 N at 1.16 Å and 1 C at 1.41 Å (N–C–C 180°)", "C2": "3 N (1 at 1.32, 1 at 1.33 and 1 at 1.34 Å)", "C3": "3 C (1 at 1.41 and 2 at 1.42 Å)", "C4 and C5": "1 O at 1.24 Å and 2 C at 1.42 to 1.53 Å", "H1": "1 N at 1.01 Å, facing 1 N at 2.27 Å (N–H···N 144°)", "H2": "1 N at 1.01 Å, facing 1 N at 2.03 Å (N–H···N 154°)", "H3 and H4": "1 N at 1.01 Å, facing 1 O at 1.90 to 1.92 Å (N–H···O 150 to 153°)", "H5": "1 N at 1.02 Å, facing 1 O at 2.06 Å (N–H···O 144°)", "H6": "1 N at 1.01 Å, facing 1 O at 2.27 Å (N–H···O 136°)", "O1 and O2": "1 C at 1.24 Å", "N1": "1 C at 1.16 Å", "N2, N3 and N4": "2 H at 1.01 to 1.02 Å (118 to 122° apart) and 1 C at 1.32 to 1.34 Å"}, "lowest_mixture_of_other_formulas": [{"formula": "NH4CH2O2N", "space_group": "Ibam", "share_of_atoms": 0.647, "formation_energy_eV_per_atom": -0.731, "structure_is_from": "the Materials Project"}, {"formula": "C", "share_of_atoms": 0.235}, {"formula": "N2", "space_group": "P4_2/mnm", "share_of_atoms": 0.118, "formation_energy_eV_per_atom": -0.047, "structure_is_from": "the Materials Project"}], "energy_above_that_mixture_meV_per_atom": 148}, "measured": ["Measured at 173 K: a = 19.487 Å, b = 3.661 Å, c = 20.245 Å and β = 112.89° (Udachin et al., Acta Crystallographica E, 2011; COD 2231478). The relaxed volume is 4.1% smaller. In the measured cell, the relaxed fractional coordinates put every atom but H within 0.06 Å of its measured place, and every H within 0.18 Å. A measured place of H is often rough, above all where it was found with X-rays, which hardly see H and put it too near the atom that it is bonded to."], "notes_on_the_results": {"notes": ["The strongest bonds, judged by their lengths, form separate C₈O₄N₂ and CH₆N₃ groups, and the shortest contact between those is H–O at 1.90 Å. Between atoms other than H it is O–N at 2.82 Å.", "No moments survive from a start with parallel spins.", "The band gap is indirect, from a point near k = (1, 0.13, 0) to Γ. The least direct gap lies at the zone-boundary point k = (1, 0, 0). Here k is in the reciprocal axes of the conventional cell."]}, "run_times": {"relaxation_and_ground_state": ["The learned potential PET-MAD, first guess at the structure, which DFT may not use (68 atoms): 22 s on 4 vCPUs (Intel Xeon).", "r²SCAN+rVV10 single point (68 atoms, 24 k-points, spin-polarised): 21 s on 16 vCPUs (AMD EPYC).", "r²SCAN+rVV10 relaxation, 3 runs (68 atoms): from 11 s (40 k-points, 2 steps) to 43 s (24 k-points, 13 steps) on 16 vCPUs, summing to 85 s.", "r²SCAN+rVV10 single point with band energies, 2 runs (68 atoms, 40 k-points): 18 s (bands at 49 k-points) and 18 s (bands at 18 k-points) on 16 vCPUs (AMD EPYC).", "Together these used 39 vCPU-minutes."]}}